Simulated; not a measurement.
{"formula": "ScFeBC", "space_group": "P4/nmm", "property": "Bader charges", "method": {"name": "r²SCAN, with Bader's analysis of the density", "program": "our DFT code", "known_error": "In our tests on over 100 crystals, our DFT code's and VASP's mean charges of an element differed by 0.01 e in the median, and by about 0.3 e at most, in perchlorates, where our DFT code's match a calculation with all the electrons."}, "notes": ["A Bader charge is not an oxidation state: in a salt it's usually smaller, and in an alloy it also counts how the atoms share the space.", "Our own script averages the atoms' charges, and gives any maximum of the density on a bond between two like atoms of a non-metal or metalloid to those atoms.", "Electrons between the atoms, as in an electride, count as an atom's unless the density has a maximum there.", "The remaining notes are on the crystal's structure and ground state.", "r²SCAN puts the magnetic metals Cr, Fe and Co too low in energy beside many of their compounds, so one that has been made can seem unstable, most of all where that element is among its competing phases.", "r²SCAN can give a metal moments that are too large, or that the real one lacks, and can choose the wrong order."], "structure": {"origin_choice": 2, "cell": {"a": 3.344, "c": 7.8}, "sites": [["Sc", "2c", 0.25, 0.25, 0.3498], ["Fe", "2a", 0.75, 0.25, 0], ["B", "2c", 0.25, 0.25, 0.8221], ["C", "2c", 0.25, 0.25, 0.6347]], "relaxed_in": "r²SCAN", "starting_structure": "a calculated one from the Alexandria database"}, "values": {"mean_charges_e": {"Sc": 1.79, "Fe": 0.15, "B": 0.3, "C": -2.24}, "mean_basin_volumes_Å3": {"Sc": 9.4, "Fe": 11.6, "B": 7.5, "C": 15.2}}, "ground_state": {"method": "r²SCAN", "program": "our DFT code", "energy_above_hull_meV_per_atom": 77, "magnetic_order": "ferromagnetic"}, "run_times": {"this_property": ["Our DFT code, r²SCAN single point with Bader charges (8 atoms, 968 k-points, spin-polarised): 46 s on 4 vCPUs (Intel Xeon)."]}}